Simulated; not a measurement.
{"formula": "Rb3Cd2Br3Cl4", "space_group": "Immm", "property": "spin–orbit splittings at the band edges", "method": {"name": "r²SCAN with spin–orbit coupling", "program": "dft", "known_error": "In our tests on 11 semiconductors with no atom heavier than tellurium, r²SCAN's split-off energies were typically 5% under the measured ones (in Carrier and Wei, arXiv:cond-mat/0403409), while its gaps are usually too narrow, and its spin splittings have had only one test against measurement (Sakano et al., arXiv:1205.3005)."}, "notes": ["The bands, and so the gap, were made self-consistent with spin–orbit coupling, with no atom moved.", "The crystal has an inversion, which with time reversal keeps every level twofold, so no band's spins are split.", "Coordinates of k are in the reciprocal axes of the conventional cell.", "The remaining notes are on the crystal's structure and ground state.", "The gap of a halide in r²SCAN+rVV10 is typically 25 to 35% too narrow, by our tests."], "structure": {"cell": {"a": 5.195, "b": 5.431, "c": 26.926}, "sites": [["Rb", "2a", 0, 0, 0], ["Rb", "4i", 0, 0, 0.1821], ["Cd", "4i", 0, 0, 0.396], ["Br", "2c", 0.5, 0.5, 0], ["Br", "4j", 0.5, 0, 0.0958], ["Cl", "4i", 0, 0, 0.3011], ["Cl", "4j", 0.5, 0, 0.3998]], "relaxed_in": "r²SCAN+rVV10", "starting_structure": "a calculated one from the Alexandria database"}, "values": {"r²SCAN_gap_without_the_coupling_eV": 2.57, "r²SCAN_gap_with_the_coupling_eV": 2.53, "valence_top_at": "zone-boundary point k = (0.5, 0.5, 0)", "conduction_bottom_at": "Γ", "valence_spin_splitting_meV": 0, "valence_spin_splitting_coefficient_α_eV_Å": 0, "conduction_spin_splitting_meV": 0, "conduction_spin_splitting_coefficient_α_eV_Å": 0}, "ground_state": {"method": "r²SCAN+rVV10", "program": "dft", "energy_above_hull_meV_per_atom": 35, "magnetic_order": "none"}, "notes_on_the_results": {"notes": ["Without the coupling, neither edge is a threefold level that lies clear of the other bands, so no split-off energy is given."]}, "run_times": {"this_property": ["r²SCAN single point, 2 runs (12 atoms): 7 s (25 k-points) and 16 s (100 k-points) on 4 vCPUs (Intel Xeon).", "r²SCAN single point with band energies (12 atoms, 25 k-points, bands at 48 k-points): 13 s on 16 vCPUs (AMD EPYC).", "r²SCAN single point with band energies (12 atoms, 25 k-points, bands at 25 k-points): 12 s on 4 vCPUs (Intel Xeon).", "r²SCAN+SOC single point with band energies (12 atoms, 25 k-points, with a search for the band edges over many further k-points): 54 s on 16 vCPUs (Intel Xeon).", "Together these used 20 vCPU-minutes."]}}